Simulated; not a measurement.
{"formula": "Sr2N", "space_group": "P-3m1", "property": "relaxed structure and formation energy", "method": {"name": "r²SCAN+rVV10", "program": "dft", "known_error": "On layered crystals in our tests, it missed measured formation enthalpies by 0.08 eV per atom and volumes by 1.9% on average. Its competing phases and elements may have used any of our builds. Put on one zero, their energies agreed within 0.13 meV per atom in nine of ten, but about one magnetic run in fifty ended in another state."}, "notes": ["A learned potential took the relaxation's first steps, and DFT finished it. No distortion of lower symmetry was looked for, except any that an order of spins or orbitals brings, so the crystal may be unstable against one.", "The hull is built from a list of measured and predicted phases of these elements, in the same method. Most of those were relaxed by a learned potential and then loosely by DFT, which in a few left the potential's cell as it was.", "The states at the Fermi level are averaged over about 0.1 eV.", "The formation energy is relative to fcc Sr (ferromagnetic in r²SCAN+rVV10, unlike the real metal; the moments lower that metal by about 8 meV per Sr atom) and N₂ molecules."], "caution": "Some of these results are doubtful; see the notes after them.", "structure": {"cell": {"a": 3.816, "c": 6.985}, "sites": [["Sr", "2d", "1/3", "2/3", 0.1953], ["N", "1a", 0, 0, 0]], "relaxed_in": "r²SCAN+rVV10", "before_relaxation": {"source": "a calculated one from the Open Quantum Materials Database", "space_group": "P-3m1", "cell": {"a": 3.832, "c": 6.964}, "sites": [["Sr", "2d", "1/3", "2/3", 0.1963], ["N", "1a", 0, 0, 0]]}}, "values": {"formation_energy_eV_per_atom": -0.722, "energy_above_hull_meV_per_atom": 0, "cohesive_energy_eV_per_atom": 3.62, "band_gap_eV": 0.0, "states_at_fermi_level_per_eV_per_atom": 0.28, "unenhanced_sommerfeld_coefficient_mJ_per_K2_per_mol_of_atoms": 0.66, "density_g_per_cm3": 3.57, "volume_Å3_per_atom": 29.36, "magnetic_order": "none", "dimensions_of_bonding": 2, "is_polar": false, "nearest_neighbours_Å": {"Sr–N": 2.59}, "neighbours": {"Sr": "3 N at 2.59 Å [SrN₃, with angles of 95°]", "N": "6 Sr at 2.59 Å [NSr₆ octahedron, angles 85 to 95°]"}, "shortest_distances_of_other_pairs_Å": {"Sr–Sr": 3.51}, "lowest_mixture_of_other_formulas": [{"formula": "Sr3N2", "space_group": "Ia-3", "share_of_atoms": 0.556, "formation_energy_eV_per_atom": -0.715, "structure_is_from": "the Materials Project"}, {"formula": "Sr3N", "space_group": "P6_3/mcm", "share_of_atoms": 0.444, "formation_energy_eV_per_atom": -0.525, "structure_is_by_analogy": true}], "energy_above_that_mixture_meV_per_atom": -91}, "measured": ["Measured on Sr2N (R-3m): density 3.547 g/cm³ (X-ray)."], "notes_on_the_results": {"notes": ["Through its 3 N, Sr shares edges with 3 Sr, and corners with 9 Sr (Sr–N–Sr 95 to 180°).", "The strongest bonds, judged by their lengths, form layers, and the shortest contact between those is Sr–Sr at 4.79 Å.", "Another structure of this formula, one from the Materials Project in space group R-3m, lies 2 meV per atom below the crystal, which counts as a tie, and has nearly the same volume.", "No moments survive from a start with parallel spins."]}, "run_times": {"relaxation_and_ground_state": ["The learned potential PET-MAD, first guess at the structure, which DFT may not use (3 atoms): 15 s on 4 vCPUs (AMD EPYC).", "r²SCAN+rVV10 single point, 3 runs (3 atoms): from 5 s (405 k-points, light settings) to 7 s (405 k-points, spin-polarised, light settings) on 4 vCPUs (AMD EPYC), summing to 18 s.", "r²SCAN+rVV10 relaxation (3 atoms, 450 k-points, 6 steps): 12 s on 4 vCPUs (AMD EPYC).", "r²SCAN+rVV10 relaxation (3 atoms, 2,890 k-points, 4 steps): 10 s on 16 vCPUs (AMD EPYC).", "r²SCAN+rVV10 single point with band energies (3 atoms, 576 k-points, bands at 320 k-points): 9 s on 4 vCPUs (AMD EPYC).", "Together these used 6.3 vCPU-minutes."]}}